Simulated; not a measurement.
{"formula": "TlMn3Br8", "space_group": "R-3m", "property": "Bader charges", "method": {"name": "r²SCAN+U+rVV10 (U = 1.7 eV on Mn), with Bader's analysis of the density", "program": "our DFT code", "known_error": "In our tests on over 100 crystals, our DFT code's and VASP's mean charges of an element differed by 0.01 e in the median, and by about 0.3 e at most, in perchlorates, where our DFT code's match a calculation with all the electrons."}, "notes": ["Sites are numbered by element in the order of the structure's list, and are given only where an element's atoms differ by 0.05 e or more.", "A Bader charge is not an oxidation state: in a salt it's usually smaller, and in an alloy it also counts how the atoms share the space.", "Our own script averages the atoms' charges, and gives any maximum of the density on a bond between two like atoms of a non-metal or metalloid to those atoms.", "Electrons between the atoms, as in an electride, count as an atom's unless the density has a maximum there.", "The values leave out spin–orbit coupling.", "The remaining notes are on the crystal's structure and ground state.", "r²SCAN+U+rVV10 can choose the wrong magnetic order, or give one to a crystal that really has none."], "caution": "The crystal's structure or ground state is in some doubt; see the notes after the results.", "structure": {"cell": {"a": 7.952, "c": 18.76}, "sites": [["Tl", "3a", 0, 0, 0], ["Mn", "9e", 0.5, 0, 0], ["Br", "6c", 0, 0, 0.2529], ["Br", "18h", 0.1538, 0.8462, 0.584]], "relaxed_in": "r²SCAN+U+rVV10 (U = 1.7 eV on Mn)", "starting_structure": "a calculated one from the Alexandria database"}, "values": {"mean_charges_e": {"Tl": 0.86, "Mn": 1.35, "Br": -0.62}, "charges_of_unlike_sites_e": {"Br1": -0.69, "Br2": -0.59}, "mean_basin_volumes_Å3": {"Tl": 23.3, "Mn": 12.5, "Br": 34.9}}, "ground_state": {"method": "r²SCAN+U+rVV10", "program": "our DFT code", "energy_above_hull_meV_per_atom": 52, "magnetic_order": "ferromagnetic", "kind_of_order_is_decided_in_this_method": false}, "notes_on_the_results": {"notes": ["The remaining notes are on the crystal's structure and ground state.", "The crystal's relaxation began in space group C2/m with 12 atoms in the primitive cell, and ended within 0.03 Å of the higher symmetry of space group R-3m.", "The magnetic order is undecided, since the lowest states are too close to rank with confidence.", "The ground state's Fermi level lies about 0.4 eV below a gap of about 2.3 eV, with 1 hole between them for every 12 atoms.", "The crystal comes out as a metal with its U, which suits insulators: a U favours moments, and an order of charges or orbitals that would open a gap can be missed."]}, "run_times": {"this_property": ["Our DFT code, r²SCAN+U+rVV10 single point with Bader charges (12 atoms, 320 k-points, spin-polarised): 97 s on 16 vCPUs (Intel Xeon)."]}}